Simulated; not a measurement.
{"formula": "KLuW2O8", "space_group": "C2/c", "property": "the electronic and static permittivities, Born charges and optical vibrations at Γ", "method": {"name": "the dielectric response, starting from the crystal as relaxed in LDA", "program": "our DFT code", "run_in": "LDA", "as_run": ["Our DFT code calculated the response to a field and the vibrations at Γ by perturbation theory in LDA, for the relaxed crystal. The k-mesh may be coarse for the vibrations. It wasn't refined further, since a small error in their forces would change the static permittivity by under 4%."], "by_quantity": ["birefringence: LDA, of the electrons alone, at long wavelengths; in size", "refractive index: LDA, of the electrons alone, at long wavelengths"], "in_general": "Perturbation theory gives the electronic permittivity and, except in most magnets, the Born charges. Where it can't take the ground state's functional, another stands in. Harmonic vibrations give the ions' part. Against measurements, r²SCAN's electronic permittivity was typically 5% off (HSE06's 2%), at worst 31% high or 66% low, and the top frequency 3%. Across 120 crystals, r²SCAN's static permittivity was typically 4% off below 20, and 21% above. Our DFT code gives the electrons' response and force constants. A repeat uses VASP. Our own scripts take slopes where runs give only forces or Berry phases, impose symmetry and sum rules, find the modes, and apply Gonze and Lee's formulas."}, "notes": ["Our DFT code calculated the response to a field and the vibrations at Γ by perturbation theory in LDA, for the relaxed crystal. The k-mesh may be coarse for the vibrations. It wasn't refined further, since a small error in their forces would change the static permittivity by under 4%."], "structure": {"cell": {"a": 10.462, "b": 10.139, "c": 7.339, "beta": 130.78}, "sites": [["K", "4e", 0, 0.2051, 0.25], ["Lu", "4e", 0, 0.7714, 0.25], ["W", "8f", 0.1997, 0.5012, 0.2348], ["O", "8f", 0.0221, 0.3895, 0.9697], ["O", "8f", 0.1214, 0.086, 0.6834], ["O", "8f", 0.1939, 0.4257, 0.4513], ["O", "8f", 0.2213, 0.1607, 0.1193]], "relaxed_in": "LDA", "starting_structure": "a measured one from the Crystallography Open Database"}, "values": {"electronic_permittivity": 4.67, "static_permittivity": 14.3, "refractive_index": 2.161, "birefringence": 0.126, "lowest_optical_vibration_at_Γ_in_cm⁻¹": 64, "highest_vibration_at_Γ_without_the_longitudinal_shift_in_cm⁻¹": 935, "highest_vibration_at_Γ_with_the_longitudinal_shift_in_cm⁻¹": 941}, "notes_on_the_results": {"notes": ["Electronic permittivity ε∞, with the ions held: 4.42 along b, and from 4.61 to 4.97 in the plane of a and c, with a mean of 4.67. Well below the gap and above the vibrations, the mean gives a refractive index of 2.161, and the birefringence is 0.126.", "Born charges in e, as means over directions, with their range over an element's sites: K +1.26, Lu +4.67, W +6.01, O −2.44 to −2.16.", "Static permittivity, with the ions free and the cell held: 12.1 along b, and from 12.5 to 18.4 in the plane of a and c, with a mean of 14.3. Of the 9.67 that the ions add to the mean, 2.13 comes from the vibration at 253 cm⁻¹ (kinetic energy 85% O and 12% W), 1.09 from that at 157 cm⁻¹ (37% K, 23% W, 20% Lu and 20% O) and 0.93 from that at 139 cm⁻¹ (53% K, 23% Lu and 16% W). The lowest vibration that adds 0.1 or more is at 113 cm⁻¹ (53% K, 26% Lu and 11% W), and adds 0.85. The polar vibrations' mean frequency, weighted by what each adds and taken over inverse squares, is 196 cm⁻¹.", "Optical vibrations at Γ, without the longitudinal shift, run from 64 to 935 cm⁻¹, and number 69. The lowest one's kinetic energy is 54% Lu and 37% W, and the highest one's 98% O. With the field that a long polar wave brings, the highest frequency in any direction is 941 cm⁻¹."]}, "run_times": {"this_calculation": ["Our DFT code, LDA DFPT Γ-point phonons, permittivity and Born charges with their ground state (24 atoms, 32 k-points, further k-points of its own for the field's response): 36 s on 16 vCPUs (AMD EPYC)."]}}